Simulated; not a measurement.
{"formula": "YbIn3", "space_group": "Pm-3m", "property": "relaxed structure and ground state", "method": {"name": "vdW-DF3-opt2", "program": "VASP 6.6.1", "in_general": "The crystal is relaxed with density functional theory in VASP, a plane-wave PAW code, using vdW-DF3-opt2, a nonlocal van der Waals functional, with spin. DFT starts from a learned potential's guess (PET-MAD or PET-OMat) where that lies near the starting structure, and from the starting structure too where the guess goes far. A few collinear magnetic orders are tried wherever a moment survives, and the relaxation keeps the starting symmetry unless such an order lowers it. All this is at 0 K, for perfectly ordered crystals, without zero-point energy, spin–orbit coupling or a Hubbard U. VASP gives the energies, forces and stresses, and our own optimiser moves the atoms and the cell, with the stress corrected for the finite cutoff."}, "notes": ["Yb's 4f electrons are in the valence. Functionals often place such levels poorly, and we haven't tested vdW-DF3-opt2 on them."], "structure": {"cell": {"a": 4.602}, "sites": [["Yb", "1a", 0, 0, 0], ["In", "3c", 0, 0.5, 0.5]], "relaxed_in": "vdW-DF3-opt2", "starting_structure": "a measured one from the Crystallography Open Database", "before_relaxation": {"space_group": "Pm-3m", "cell": {"a": 4.611}, "sites": [["Yb", "1a", 0, 0, 0], ["In", "3c", 0, 0.5, 0.5]]}}, "values": {"volume_Å3_per_atom": 24.37, "density_g_per_cm3": 8.81, "formation_energy_eV_per_atom": -0.392, "band_gap_eV": 0.0, "magnetic_order": "none"}, "measured": ["Measured at an unlisted temperature: a = 4.611 Å (Buschow et al., Journal of Chemical Physics 50, 137, 1969; COD 1537967). The relaxed volume is 0.6% smaller."], "notes_on_the_results": {"notes": ["Relaxed YbIn₃: space group Pm-3m, 4 atoms in the primitive cell, 24.37 Å³ per atom, 8.81 g/cm³", "Neighbours: Yb has 12 In at 3.25 Å [cuboctahedron]. In has 4 Yb at 3.25 Å and 8 In at 3.25 Å [cuboctahedron].", "Formation energy: −0.392 eV per atom, from fcc Yb (space group Fm-3m) and tetragonal In (space group I4/mmm).", "Magnetism: no moments survive from a start with parallel spins.", "Band gap (vdW-DF3-opt2): none, so it is a metal. The density of states at the Fermi level, averaged over about 0.1 eV, is 0.45 per eV per atom."]}, "run_times": {"this_calculation": ["VASP, vdW-DF3-opt2 single point (4 atoms, 54 k-points, spin-polarised, light settings): 33 s on 16 vCPUs (Intel Xeon).", "The learned potential PET-OMat, finite-difference Hessian to precondition DFT's relaxation, 2 runs (4 atoms): 8 to 9 s each on 4 vCPUs (Intel Xeon).", "VASP, vdW-DF3-opt2 relaxation, 2 runs (4 atoms): 2.6 min (1,024 k-points, 3 steps) and 2.8 min (256 k-points, 4 steps) on 16 vCPUs.", "VASP, vdW-DF3-opt2 single point with band energies (4 atoms, 500 k-points, bands at 55 k-points): 68 s on 16 vCPUs (AMD EPYC).", "Together these used 1.9 vCPU-hours."]}}